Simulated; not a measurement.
{"material": "amorphous In₂Ti₂O₇ on Ge₇Sn", "family": "amorphous insulators on silicon, germanium and other cubic channels", "design": {"channel": "Ge7Sn", "host": "In", "guest": "Ti", "share": 0.5, "nitrogen": 0}, "what": "one cell of amorphous In₂Ti₂O₇", "formula": "In20Ti20O70", "method": "Quenched from the melt with the learned potential PET-MAD, which also gave the vibrations, and relaxed with its cell in r²SCAN (our DFT code). The gap with vibrations is from one snapshot, so its difference from the gap at rest is noisy. A gap is at Γ. It passes over one filled level for every 20 anions, and up to as many empty ones that are spread over fewer than ten atoms. The optical permittivity is from r²SCAN in VASP.", "check_against_measurements": {"summary": "This method failed its check, against internal photoemission from one group on 12 channels and photoemission from seven groups on silicon. Between channels, a change in the insulator's conduction edge over the channel's valence edge was 0.68 eV off (root mean square), where 0.5 was allowed and predicting no change gives 0.70. A change of insulator was 0.69 eV off for electrons, against 0.64, and 0.87 for holes, against 0.92. Without silica, both were about twice as far off as predicting no change. Against internal photoemission, the conduction edges of insulators other than silica lay 0.5 eV too low on silicon, on average, and 0.5 eV too high on germanium. Barriers for holes were 0.7 eV too high on average, and Al₂O₃'s and HfO₂'s on silicon 0.9 to 2.3 eV too high. Nine of the alloy channels weren't compared, SiGe among them. The channel's gap, which the barrier for electrons subtracts, is unchecked, as are the density, the permittivity and the bonds.", "properties": {}}, "caveats": ["By our own rule, a cell is partly crystallised if its cations' strongest Bragg peak is over half a perfect crystal's. Glassy ones have 0.15 to 0.4 of it, and some lie between.", "The hybrid's gaps of these glasses can miss those of real films by about 2 eV either way. Silica's is 9.9 eV against a measured 8.9 (Afanas'ev and Stesmans, 2000)."], "quench_ps": 15.0, "partly_crystallised": false, "density_g_cm3": 5.089, "optical_permittivity_zz": 4.527, "gap_ev": {"r2scan": 2.835, "hse06": 3.865, "dielectric_dependent_pbe0": 4.337, "dielectric_dependent_pbe0_with_vibrations": 4.225}, "cations": {"In": {"anions_around": 5.3, "median_bond_angstrom": 2.135}, "Ti": {"anions_around": 5.35, "median_bond_angstrom": 1.914}}, "largest_force_left_ev_angstrom": 0.042, "structure_from_learned_potential": {"lattice_angstrom": [[11.243, 0.0, 0.0], [0.0, 11.243, 0.0], [0.0, 0.0, 11.243]], "sites_fractional": [["In", 0.7879, 0.1935, 0.1864], ["O", 0.7754, 0.3333, 0.0366], ["O", 0.2107, 0.0644, 0.1196], ["In", 0.6327, 0.4515, 0.6091], ["O", 0.2493, 0.7983, 0.1388], ["O", 0.6201, 0.4104, 0.2167], ["O", 0.7769, 0.0279, 0.2778], ["Ti", 0.5833, 0.5647, 0.1612], ["O", 0.4897, 0.9651, 0.1895], ["O", 0.7331, 0.8092, 0.3383], ["O", 0.3217, 0.625, 0.4184], ["O", 0.1794, 0.8647, 0.8825], ["O", 0.6445, 0.1391, 0.0769], ["O", 0.8296, 0.156, 0.8237], ["Ti", 0.3003, 0.2562, 0.4388], ["In", 0.8803, 0.701, 0.2749], ["Ti", 0.8533, 0.4718, 0.0733], ["O", 0.1336, 0.6306, 0.9345], ["In", 0.5796, 0.7892, 0.6857], ["Ti", 0.7394, 0.4452, 0.3269], ["O", 0.4221, 0.6772, 0.9465], ["In", 0.4035, 0.9731, 0.481], ["In", 0.1786, 0.9184, 0.255], ["O", 0.9923, 0.5015, 0.1518], ["Ti", 0.4646, 0.1308, 0.2127], ["O", 0.584, 0.0254, 0.4553], ["O", 0.4016, 0.3454, 0.7372], ["O", 0.235, 0.8949, 0.4359], ["O", 0.5459, 0.1899, 0.8603], ["Ti", 0.1189, 0.2863, 0.6329], ["Ti", 0.1044, 0.1779, 0.1992], ["O", 0.2516, 0.3722, 0.555], ["O", 0.0368, 0.4261, 0.6178], ["O", 0.0704, 0.9323, 0.6609], ["In", 0.4249, 0.7989, 0.0878], ["In", 0.0723, 0.0343, 0.5001], ["O", 0.3874, 0.9352, 0.9659], ["Ti", 0.0939, 0.434, 0.2719], ["O", 0.1277, 0.285, 0.7949], ["O", 0.4595, 0.5887, 0.732], ["O", 0.0674, 0.0583, 0.9081], ["Ti", 0.0454, 0.9274, 0.8143], ["In", 0.5827, 0.3085, 0.0117], ["O", 0.3036, 0.0928, 0.846], ["O", 0.8786, 0.6211, 0.6786], ["In", 0.1484, 0.4555, 0.8754], ["In", 0.9768, 0.2209, 0.9211], ["Ti", 0.4204, 0.5185, 0.3672], ["Ti", 0.4239, 0.968, 0.8015], ["O", 0.9646, 0.4069, 0.9148], ["In", 0.8326, 0.4882, 0.7981], ["O", 0.6463, 0.4599, 0.7961], ["O", 0.744, 0.9241, 0.0147], ["Ti", 0.5496, 0.5895, 0.8672], ["Ti", 0.2366, 0.0131, 0.9612], ["In", 0.8983, 0.8043, 0.626], ["O", 0.586, 0.1933, 0.2961], ["Ti", 0.7607, 0.9791, 0.4394], ["O", 0.904, 0.8454, 0.8152], ["O", 0.9298, 0.7549, 0.101], ["O", 0.5866, 0.9509, 0.7979], ["O", 0.7667, 0.5688, 0.1874], ["O", 0.0286, 0.6942, 0.5491], ["O", 0.353, 0.114, 0.3336], ["O", 0.4478, 0.2302, 0.5124], ["O", 0.8176, 0.4047, 0.6296], ["O", 0.4995, 0.8055, 0.496], ["O", 0.0635, 0.758, 0.2878], ["O", 0.5797, 0.5982, 0.3481], ["O", 0.1728, 0.3126, 0.1279], ["O", 0.7232, 0.8537, 0.5722], ["O", 0.8517, 0.3455, 0.2736], ["Ti", 0.3547, 0.4731, 0.653], ["O", 0.3871, 0.8274, 0.733], ["O", 0.6541, 0.7116, 0.8424], ["Ti", 0.6033, 0.1946, 0.4609], ["Ti", 0.4819, 0.208, 0.7095], ["O", 0.8222, 0.5811, 0.9573], ["O", 0.3054, 0.4394, 0.9767], ["O", 0.8319, 0.5702, 0.4158], ["O", 0.2089, 0.1559, 0.5371], ["O", 0.7702, 0.1356, 0.4902], ["O", 0.0715, 0.0536, 0.3122], ["O", 0.2303, 0.5539, 0.7285], ["O", 0.4243, 0.5419, 0.1907], ["O", 0.4247, 0.0574, 0.6557], ["O", 0.966, 0.1806, 0.1101], ["O", 0.4239, 0.2613, 0.1128], ["In", 0.6883, 0.0637, 0.9069], ["In", 0.8209, 0.22, 0.6475], ["O", 0.627, 0.2388, 0.6417], ["O", 0.5938, 0.7361, 0.1314], ["O", 0.5713, 0.4959, 0.0088], ["O", 0.4645, 0.4746, 0.5261], ["In", 0.1638, 0.7021, 0.4328], ["O", 0.6497, 0.6369, 0.5821], ["In", 0.6684, 0.9101, 0.181], ["In", 0.1056, 0.6721, 0.1101], ["Ti", 0.9489, 0.5407, 0.5461], ["In", 0.2782, 0.7029, 0.8343], ["O", 0.9134, 0.9344, 0.4816], ["O", 0.0632, 0.5225, 0.4003], ["O", 0.995, 0.1805, 0.6032], ["O", 0.6677, 0.3591, 0.4462], ["In", 0.8092, 0.7647, 0.956], ["O", 0.3448, 0.374, 0.3263], ["O", 0.2062, 0.5273, 0.2008], ["Ti", 0.315, 0.4057, 0.1264], ["Ti", 0.628, 0.722, 0.4492], ["O", 0.1203, 0.2785, 0.3378]]}, "structure_after_r2scan": {"lattice_angstrom": [[11.401, -0.148, -0.009], [-0.148, 11.087, -0.152], [-0.009, -0.152, 11.295]], "sites_fractional": [["In", 0.7887, 0.1926, 0.1839], ["O", 0.7784, 0.3334, 0.0314], ["O", 0.2131, 0.0618, 0.122], ["In", 0.6372, 0.4518, 0.6058], ["O", 0.2543, 0.7915, 0.1451], ["O", 0.6237, 0.4062, 0.209], ["O", 0.7728, 0.0305, 0.2783], ["Ti", 0.5802, 0.5656, 0.1635], ["O", 0.4864, 0.9625, 0.1876], ["O", 0.7295, 0.8109, 0.3383], ["O", 0.3193, 0.6186, 0.4226], ["O", 0.1745, 0.8693, 0.8789], ["O", 0.6444, 0.1378, 0.0781], ["O", 0.8315, 0.1506, 0.8204], ["Ti", 0.3133, 0.2526, 0.4493], ["In", 0.8821, 0.7105, 0.2767], ["Ti", 0.848, 0.4779, 0.0725], ["O", 0.1381, 0.6322, 0.9389], ["In", 0.5763, 0.7839, 0.6894], ["Ti", 0.7383, 0.4483, 0.3245], ["O", 0.4244, 0.676, 0.9414], ["In", 0.4067, 0.9649, 0.4886], ["In", 0.1956, 0.9214, 0.2596], ["O", 0.9886, 0.5064, 0.1487], ["Ti", 0.4541, 0.127, 0.2164], ["O", 0.5843, 0.0206, 0.4539], ["O", 0.4155, 0.3542, 0.739], ["O", 0.2408, 0.8881, 0.439], ["O", 0.5505, 0.1913, 0.8624], ["Ti", 0.1188, 0.2918, 0.6297], ["Ti", 0.0936, 0.1707, 0.1975], ["O", 0.2582, 0.3723, 0.5609], ["O", 0.0412, 0.4334, 0.618], ["O", 0.0653, 0.9377, 0.6567], ["In", 0.423, 0.7986, 0.0845], ["In", 0.067, 0.0346, 0.4955], ["O", 0.3803, 0.9334, 0.9653], ["Ti", 0.082, 0.4312, 0.267], ["O", 0.1293, 0.2866, 0.7888], ["O", 0.4721, 0.5988, 0.7257], ["O", 0.0725, 0.0674, 0.9076], ["Ti", 0.0456, 0.9344, 0.8108], ["In", 0.5815, 0.3077, 0.0247], ["O", 0.3093, 0.0987, 0.8502], ["O", 0.8812, 0.6243, 0.6778], ["In", 0.1508, 0.4567, 0.8743], ["In", 0.974, 0.2233, 0.9225], ["Ti", 0.4176, 0.5143, 0.3695], ["Ti", 0.4234, 0.9711, 0.8055], ["O", 0.9658, 0.4094, 0.9099], ["In", 0.8367, 0.4902, 0.7958], ["O", 0.651, 0.4655, 0.7911], ["O", 0.7413, 0.9255, 0.0161], ["Ti", 0.5562, 0.5902, 0.8671], ["Ti", 0.2363, 0.0189, 0.9606], ["In", 0.895, 0.8065, 0.6241], ["O", 0.5761, 0.1897, 0.2981], ["Ti", 0.7594, 0.9765, 0.439], ["O", 0.9041, 0.8519, 0.815], ["O", 0.9326, 0.7603, 0.1035], ["O", 0.5832, 0.9485, 0.8011], ["O", 0.7637, 0.5752, 0.1874], ["O", 0.0261, 0.6971, 0.5457], ["O", 0.349, 0.1023, 0.3399], ["O", 0.4544, 0.2269, 0.5178], ["O", 0.8216, 0.4059, 0.6246], ["O", 0.4993, 0.7985, 0.5031], ["O", 0.0666, 0.7567, 0.2892], ["O", 0.5784, 0.5951, 0.3472], ["O", 0.1659, 0.3026, 0.1232], ["O", 0.7215, 0.8582, 0.5733], ["O", 0.8497, 0.3511, 0.2701], ["Ti", 0.3641, 0.4786, 0.6556], ["O", 0.3819, 0.8302, 0.7321], ["O", 0.658, 0.7154, 0.8467], ["Ti", 0.6076, 0.1909, 0.46], ["Ti", 0.4893, 0.2117, 0.7137], ["O", 0.8235, 0.5842, 0.9555], ["O", 0.3019, 0.4328, 0.9788], ["O", 0.8324, 0.5746, 0.4125], ["O", 0.2048, 0.1584, 0.5311], ["O", 0.7696, 0.1381, 0.4874], ["O", 0.0728, 0.0438, 0.3091], ["O", 0.2407, 0.5543, 0.7333], ["O", 0.4246, 0.5289, 0.1936], ["O", 0.4269, 0.0588, 0.6594], ["O", 0.9578, 0.1716, 0.1061], ["O", 0.4198, 0.2561, 0.1152], ["In", 0.6896, 0.0643, 0.9075], ["In", 0.8242, 0.2195, 0.6477], ["O", 0.6321, 0.2386, 0.6414], ["O", 0.5866, 0.7352, 0.135], ["O", 0.5734, 0.4974, 0.0076], ["O", 0.468, 0.4728, 0.5233], ["In", 0.1634, 0.6981, 0.4316], ["O", 0.6567, 0.6377, 0.5795], ["In", 0.664, 0.9116, 0.1808], ["In", 0.1044, 0.6722, 0.1138], ["Ti", 0.9487, 0.5406, 0.5447], ["In", 0.2777, 0.7104, 0.8391], ["O", 0.9091, 0.9317, 0.4771], ["O", 0.0596, 0.5201, 0.3995], ["O", 0.9941, 0.1828, 0.5986], ["O", 0.6679, 0.3592, 0.4416], ["In", 0.8173, 0.7704, 0.958], ["O", 0.3394, 0.3637, 0.3302], ["O", 0.2031, 0.5194, 0.2026], ["Ti", 0.3075, 0.3975, 0.126], ["Ti", 0.6293, 0.7231, 0.4513], ["O", 0.0875, 0.276, 0.3274]]}, "run_times": ["r²SCAN and HSE06 on the channel's crystal in our DFT code (8 atoms): 55 s on 16 vCPUs (Intel Xeon).", "melt, quench and vibrations of the glass with PET-MAD, 6 runs (110 atoms): 2,303 to 4,123 s each on 4 vCPUs (AMD EPYC).", "r²SCAN relaxation of the glass in our DFT code, 6 runs (110 atoms): 194 to 642 s each on 16 vCPUs (AMD EPYC).", "levels of the glass in our DFT code, once with HSE06 and twice with dielectric-dependent PBE0, 6 runs (110 atoms): 297 to 494 s each on 16 vCPUs (AMD EPYC).", "melt and quench of the insulator on the channel with PET-MAD, 10 runs (247 atoms): 1,132 to 3,773 s each on 16 vCPUs (AMD EPYC).", "r²SCAN relaxation of the stack in our DFT code, 10 runs (247 atoms): 368 to 1,317 s each on 16 vCPUs (AMD EPYC, Intel Xeon)."]}